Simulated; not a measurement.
{"material": "β-Al₀.₇₅Ga₁.₂₅O₃/β-Al₀.₇₅In₀.₅Ga₀.₇₅O₃ on β-Ga₂O₃(−201)", "family": "junctions of β-Ga₂O₃'s alloys", "design": {"substrate": "beta-Ga2O3", "face": "-201", "first": "beta-Al0.75Ga1.25O3", "second": "beta-Al0.75In0.5Ga0.75O3"}, "junction": "β-Al₀.₇₅Ga₁.₂₅O₃/β-Al₀.₇₅In₀.₅Ga₀.₇₅O₃ on β-Ga₂O₃(−201)", "structure": "β-gallia", "substrate": "β-Ga₂O₃", "face": "(−201)", "method": {"program": "dft", "version": "0.2.0 for most permittivities and relaxations of superlattices", "settings": "PAW at 520 eV. Each layer is relaxed in r²SCAN as a strained bulk crystal. Its band edges are those of a dielectric-dependent hybrid, which is PBE0 with its share of exact exchange set once to the inverse of the layer's electronic permittivity in r²SCAN. r²SCAN adds the shifts from a finer k-mesh and from spin–orbit coupling. The potentials at the atoms of an r²SCAN superlattice line up the two layers, whose middles are held while the interfaces relax, and the barriers are the mean of its two interfaces'."}, "check_against_measurements": {"summary": "The barrier for electrons was compared with 10 measured junctions of β-(Al,Ga)₂O₃ on β-Ga₂O₃ (Bhuiyan et al., 2020, 2021 and 2023; Wakabayashi et al., 2018), each a valence offset from photoemission plus measured gaps, with up to 52% Al, which was rounded to eighths. Its mean error was 0.07 eV in a value and 0.12 eV in a change between two junctions, but nine of the ten come from one laboratory and are uncertain by 0.15 to 0.2 eV, and four are on (100), which isn't offered here since its calculated value depends by up to 0.2 eV on where the alloy's cell is cut. The barrier for holes, on which the type of alignment rests, failed its check, and the face's effect, alloys with In or more Al, other substrates and the gaps are unchecked.", "properties": {"barrier for electrons": {"bar": "met", "least_change_taken_as_resolved": "0.2 eV"}}, "failed": {"barrier for holes": "an error in a change of 0.133 eV, against a bar of 0.06 and 0.125 for predicting no change"}}, "warnings": "An alloy is one small ordered cell, the interfaces are undoped, and the atoms don't vibrate. Whether a layer could be grown, or would relax its strain, separate or take another structure, is untested.", "definitions": "The barrier for electrons is the second layer's conduction edge less the first's, and that for holes is the first's valence edge less the second's. Of the four methods, the last is the result, and the only one that the check against measurements speaks of. The substrate only sets the lattice in the plane. Strain is positive under tension, against a lattice that in an alloy is interpolated linearly between calculated ones.", "barriers_from_the_first_layer_into_the_second_eV": {"r²SCAN": {"electrons": -0.287, "holes": -0.371}, "HSE06": {"electrons": -0.326, "holes": -0.372}, "dielectric-dependent hybrid": {"electrons": -0.359, "holes": -0.404}, "that hybrid with spin–orbit coupling": {"electrons": -0.359, "holes": -0.403}}, "calculated_alignment": "straddling (type I)", "layers": [{"material": "β-Al₀.₇₅Ga₁.₂₅O₃", "is_an_ordered_model_of_an_alloy": true, "strains_along_the_cell_vectors_in_the_plane_percent": [1.42, 1.6], "principal_strains_in_the_plane_percent": [1.42, 1.6], "strain_along_the_growth_percent": -1.12, "mean_bonds_A": {"Al–O": 1.952, "Ga–O": 2.003, "Ga–O in tetrahedra": 1.851}, "electronic_permittivity_r2scan": 3.48, "share_of_exact_exchange": 0.288, "orbitals_of_the_edges_r2scan": {"valence": {"O 2p": 0.984, "Ga 3d": 0.01}, "conduction": {"O 2s": 0.306, "O 2p": 0.051, "Al 3s": 0.138, "Ga 4s": 0.497, "Ga 4p": 0.007}}, "gap_eV": {"r²SCAN": 3.48, "HSE06": 4.606, "dielectric-dependent hybrid": 5.731, "that hybrid with spin–orbit coupling": 5.731}, "structure_before_relaxing_A": {"symbols": ["O", "O", "O", "O", "O", "O", "O", "O", "O", "O", "O", "O", "Al", "Al", "Al", "Ga", "Ga", "Ga", "Ga", "Ga"], "cell": [[14.736743, 0.0, 0.0], [0.0, 3.039, 0.0], [3.354943, 0.0, 4.591424]], "positions": [[3.277479, 0.0, 0.996339], [10.645851, 1.5195, 0.996339], [13.043268, 0.0, 1.010113], [5.674897, 1.5195, 1.010113], [8.198485, 0.0, 1.216727], [15.566856, 1.5195, 1.216727], [9.893202, 0.0, 3.374697], [2.52483, 1.5195, 3.374697], [5.048419, 0.0, 3.581311], [12.41679, 1.5195, 3.581311], [14.814208, 0.0, 3.595085], [7.445836, 1.5195, 3.595085], [5.030622, 0.0, 0.027549], [12.398994, 1.5195, 0.027549], [13.061064, 0.0, 4.563876], [5.692693, 1.5195, 4.563876], [14.70209, 0.0, 1.767698], [7.333718, 1.5195, 1.767698], [3.389597, 0.0, 2.823726], [10.757969, 1.5195, 2.823726]]}, "structure_after_relaxing_A": {"symbols": ["O", "O", "O", "O", "O", "O", "O", "O", "O", "O", "O", "O", "Al", "Al", "Al", "Ga", "Ga", "Ga", "Ga", "Ga"], "cell": [[14.736743, 0.0, 0.0], [0.0, 3.039, 0.0], [3.445136, 0.0, 4.581232]], "positions": [[3.366894, 0.0, 0.989491], [10.685802, 1.5195, 0.977762], [13.026165, -0.0, 0.95332], [5.727219, 1.5195, 0.944212], [8.285823, -0.0, 1.168453], [15.57376, 1.5195, 1.206812], [9.942238, 0.0, 3.404323], [2.515341, 1.5195, 3.410379], [5.099283, 0.0, 3.573707], [12.503908, 1.5195, 3.625281], [14.843493, 0.0, 3.618085], [7.559053, 1.5195, 3.590447], [5.052019, 0.0, 0.01432], [12.354915, 1.5195, 0.018298], [13.170861, 0.0, 4.571819], [5.798531, 1.5195, 4.563366], [14.681985, -0.0, 1.752213], [7.394393, 1.5195, 1.723624], [3.406225, 0.0, 2.856964], [10.83089, 1.5195, 2.849446]]}}, {"material": "β-Al₀.₇₅In₀.₅Ga₀.₇₅O₃", "is_an_ordered_model_of_an_alloy": true, "strains_along_the_cell_vectors_in_the_plane_percent": [-2.07, -1.46], "principal_strains_in_the_plane_percent": [-2.07, -1.46], "strain_along_the_growth_percent": 1.88, "mean_bonds_A": {"In–O": 2.128, "Al–O": 1.963, "Al–O in tetrahedra": 1.797, "Ga–O in tetrahedra": 1.835}, "electronic_permittivity_r2scan": 3.53, "share_of_exact_exchange": 0.283, "orbitals_of_the_edges_r2scan": {"valence": {"O 2p": 0.971, "Al 3p": 0.011}, "conduction": {"O 2s": 0.271, "O 2p": 0.115, "In 5s": 0.23, "In 5p": 0.02, "Al 3s": 0.089, "Al 3p": 0.005, "Ga 4s": 0.263, "Ga 4p": 0.007}}, "gap_eV": {"r²SCAN": 2.822, "HSE06": 3.907, "dielectric-dependent hybrid": 4.968, "that hybrid with spin–orbit coupling": 4.969}, "structure_before_relaxing_A": {"symbols": ["O", "O", "O", "O", "O", "O", "O", "O", "O", "O", "O", "O", "In", "Al", "In", "Al", "Al", "Ga", "Ga", "Ga"], "cell": [[14.736743, 0.0, 0.0], [0.0, 3.039, 0.0], [3.493066, 0.0, 4.76209]], "positions": [[3.307452, 0.0, 1.033373], [10.675824, 1.5195, 1.033373], [13.073655, 0.0, 1.04766], [5.705284, 1.5195, 1.04766], [8.235087, 0.0, 1.261954], [15.603459, 1.5195, 1.261954], [9.994722, 0.0, 3.500136], [2.626351, 1.5195, 3.500136], [5.156154, 0.0, 3.71443], [12.524526, 1.5195, 3.71443], [14.922358, 0.0, 3.728716], [7.553986, 1.5195, 3.728716], [5.031451, 0.0, 0.028573], [12.399823, 1.5195, 0.028573], [13.198358, 0.0, 4.733517], [5.829987, 1.5195, 4.733517], [14.755267, 0.0, 1.833405], [7.386895, 1.5195, 1.833405], [3.474543, 0.0, 2.928685], [10.842914, 1.5195, 2.928685]]}, "structure_after_relaxing_A": {"symbols": ["O", "O", "O", "O", "O", "O", "O", "O", "O", "O", "O", "O", "In", "Al", "In", "Al", "Al", "Ga", "Ga", "Ga"], "cell": [[14.736743, 0.0, 0.0], [0.0, 3.039, 0.0], [3.438924, 0.0, 4.799761]], "positions": [[3.089335, 0.0, 1.100746], [10.900705, 1.5195, 0.989196], [13.217814, 0.0, 0.923237], [5.623313, 1.5195, 1.286931], [8.135733, 0.0, 1.349342], [15.516596, 1.5195, 1.304509], [10.026063, 0.0, 3.420957], [2.610803, 1.5195, 3.532904], [5.0115, -0.0, 3.914418], [12.531622, 1.5195, 3.52075], [15.066749, -0.0, 3.648395], [7.290497, 1.5195, 3.801365], [4.980362, 0.0, 0.026144], [12.569222, 1.5195, -0.038814], [13.206, 0.0, 4.752281], [5.606332, 1.5195, 4.8824], [14.766999, -0.0, 1.838997], [7.291185, 1.5195, 1.963509], [3.436348, -0.0, 2.952761], [10.879495, 1.5195, 2.827583]]}}], "superlattice": {"thicknesses_A": {"β-Al₀.₇₅Ga₁.₂₅O₃": 13.7, "β-Al₀.₇₅In₀.₅Ga₀.₇₅O₃": 14.4}, "atoms_held": [1, 4, 7, 10, 13, 16, 19, 22, 25, 28, 31, 34, 37, 40, 43, 46, 49, 52, 55, 58, 61, 64, 67, 70, 73, 76, 79, 82, 85, 88, 91, 94, 97, 100, 103, 106, 109, 112, 115, 118], "structure_before_relaxing_A": {"symbols": ["O", "O", "O", "O", "O", "O", "O", "O", "O", "O", "O", "O", "O", "O", "O", "O", "O", "O", "O", "O", "O", "O", "O", "O", "O", "O", "O", "O", "O", "O", "O", "O", "O", "O", "O", "O", "Al", "Al", "Al", "Al", "Al", "Al", "Al", "Al", "Al", "Ga", "Ga", "Ga", "Ga", "Ga", "Ga", "Ga", "Ga", "Ga", "Ga", "Ga", "Ga", "Ga", "Ga", "Ga", "O", "O", "O", "O", "O", "O", "O", "O", "O", "O", "O", "O", "O", "O", "O", "O", "O", "O", "O", "O", "O", "O", "O", "O", "O", "O", "O", "O", "O", "O", "O", "O", "O", "O", "O", "O", "In", "In", "In", "Al", "Al", "Al", "In", "In", "In", "Al", "Al", "Al", "Al", "Al", "Al", "Ga", "Ga", "Ga", "Ga", "Ga", "Ga", "Ga", "Ga", "Ga"], "cell": [[14.736743, 0.0, 0.0], [0.0, 3.039, 0.0], [5.915437, 0.0, 28.142979]], "positions": [[3.366894, 0.0, 0.989491], [6.81203, 0.0, 5.570723], [10.257166, 0.0, 10.151955], [10.685802, 1.5195, 0.977762], [14.130938, 1.5195, 5.558994], [2.839331, 1.5195, 10.140226], [13.026165, 0.0, 0.95332], [1.734558, 0.0, 5.534552], [5.179694, 0.0, 10.115784], [5.727219, 1.5195, 0.944212], [9.172355, 1.5195, 5.525444], [12.617491, 1.5195, 10.106676], [8.285823, 0.0, 1.168453], [11.730959, 0.0, 5.749685], [15.176095, 0.0, 10.330917], [0.837017, 1.5195, 1.206812], [4.282153, 1.5195, 5.788044], [7.727289, 1.5195, 10.369276], [9.942238, 0.0, 3.404323], [13.387374, 0.0, 7.985555], [16.83251, 0.0, 12.566787], [2.515341, 1.5195, 3.410379], [5.960477, 1.5195, 7.991611], [9.405613, 1.5195, 12.572843], [5.099283, 0.0, 3.573707], [8.544419, 0.0, 8.154939], [11.989555, 0.0, 12.736171], [12.503908, 1.5195, 3.625281], [15.949044, 1.5195, 8.206513], [4.657437, 1.5195, 12.787745], [14.843493, 0.0, 3.618085], [3.551886, 0.0, 8.199317], [6.997022, 0.0, 12.780549], [7.559053, 1.5195, 3.590447], [11.004189, 1.5195, 8.171679], [14.449325, 1.5195, 12.752911], [5.052019, 0.0, 0.01432], [8.497155, 0.0, 4.595552], [11.942291, 0.0, 9.176784], [12.354915, 1.5195, 0.018298], [1.063308, 1.5195, 4.59953], [4.508444, 1.5195, 9.180762], [13.170861, 0.0, 4.571819], [16.615997, 0.0, 9.153051], [5.32439, 0.0, 13.734283], [5.798531, 1.5195, 4.563366], [9.243667, 1.5195, 9.144598], [12.688803, 1.5195, 13.72583], [14.681985, 0.0, 1.752213], [3.390378, 0.0, 6.333445], [6.835514, 0.0, 10.914677], [7.394393, 1.5195, 1.723624], [10.839529, 1.5195, 6.304856], [14.284665, 1.5195, 10.886088], [3.406225, 0.0, 2.856964], [6.851361, 0.0, 7.438196], [10.296497, 0.0, 12.019428], [10.83089, 1.5195, 2.849446], [14.276026, 1.5195, 7.430678], [2.984419, 1.5195, 12.01191], [13.424743, 0.0, 14.844442], [16.863667, 0.0, 19.644203], [5.565848, 0.0, 24.443964], [6.49937, 1.5195, 14.732892], [9.938294, 1.5195, 19.532653], [13.377218, 1.5195, 24.332414], [8.816479, 0.0, 14.666933], [12.255403, 0.0, 19.466694], [15.694327, 0.0, 24.266455], [15.958721, 1.5195, 15.030627], [4.660902, 1.5195, 19.830388], [8.099826, 1.5195, 24.630149], [3.734398, 0.0, 15.093038], [7.173322, 0.0, 19.892799], [10.612246, 0.0, 24.69256], [11.115261, 1.5195, 15.048205], [14.554185, 1.5195, 19.847966], [17.993109, 1.5195, 24.647727], [5.624728, 0.0, 17.164653], [9.063652, 0.0, 21.964414], [12.502576, 0.0, 26.764175], [12.946211, 1.5195, 17.2766], [16.385135, 1.5195, 22.076361], [19.824059, 1.5195, 26.876122], [15.346908, 0.0, 17.658114], [18.785832, 0.0, 22.457875], [7.488013, 0.0, 27.257636], [8.130287, 1.5195, 17.264446], [11.569211, 1.5195, 22.064207], [15.008135, 1.5195, 26.863968], [10.665414, 0.0, 17.392091], [14.104338, 0.0, 22.191852], [17.543262, 0.0, 26.991613], [17.625905, 1.5195, 17.545061], [6.328086, 1.5195, 22.344822], [9.76701, 1.5195, 27.144583], [15.31577, 0.0, 13.76984], [4.017951, 0.0, 18.569601], [7.456875, 0.0, 23.369362], [8.167887, 1.5195, 13.704882], [11.606811, 1.5195, 18.504643], [15.045735, 1.5195, 23.304404], [8.804665, 0.0, 18.495977], [12.243589, 0.0, 23.295738], [15.682513, 0.0, 28.095499], [15.94174, 1.5195, 18.626096], [19.380664, 1.5195, 23.425857], [2.167408, 1.5195, 0.082639], [10.365664, 0.0, 15.582693], [13.804588, 0.0, 20.382454], [17.243512, 0.0, 25.182215], [17.626593, 1.5195, 15.707205], [6.328774, 1.5195, 20.506966], [9.767698, 1.5195, 25.306727], [13.771756, 0.0, 16.696457], [17.21068, 0.0, 21.496218], [5.912861, 0.0, 26.295979], [6.47816, 1.5195, 16.571279], [9.917084, 1.5195, 21.37104], [13.356008, 1.5195, 26.170801]]}, "structure_after_relaxing_A": {"symbols": ["O", "O", "O", "O", "O", "O", "O", "O", "O", "O", "O", "O", "O", "O", "O", "O", "O", "O", "O", "O", "O", "O", "O", "O", "O", "O", "O", "O", "O", "O", "O", "O", "O", "O", "O", "O", "Al", "Al", "Al", "Al", "Al", "Al", "Al", "Al", "Al", "Ga", "Ga", "Ga", "Ga", "Ga", "Ga", "Ga", "Ga", "Ga", "Ga", "Ga", "Ga", "Ga", "Ga", "Ga", "O", "O", "O", "O", "O", "O", "O", "O", "O", "O", "O", "O", "O", "O", "O", "O", "O", "O", "O", "O", "O", "O", "O", "O", "O", "O", "O", "O", "O", "O", "O", "O", "O", "O", "O", "O", "In", "In", "In", "Al", "Al", "Al", "In", "In", "In", "Al", "Al", "Al", "Al", "Al", "Al", "Ga", "Ga", "Ga", "Ga", "Ga", "Ga", "Ga", "Ga", "Ga"], "cell": [[14.736743, 0.0, 0.0], [0.0, 3.039, 0.0], [5.915437, 0.0, 28.142979]], "positions": [[3.277497, 0.0, 0.952364], [6.81203, 0.0, 5.570723], [10.251301, 0.0, 10.150481], [10.869612, 1.5195, 0.975425], [14.130938, 1.5195, 5.558994], [2.857161, 1.5195, 10.10588], [13.130844, 0.0, 0.842971], [1.734558, 0.0, 5.534552], [5.179347, 0.0, 10.145016], [5.605332, 1.5195, 0.903911], [9.172355, 1.5195, 5.525444], [12.596354, 1.5195, 10.091599], [8.054989, 0.0, 1.221462], [11.730959, 0.0, 5.749685], [15.184613, 0.0, 10.355534], [0.912683, 1.5195, 1.18602], [4.282153, 1.5195, 5.788044], [7.71503, 1.5195, 10.364721], [9.932916, 0.0, 3.359939], [13.387374, 0.0, 7.985555], [17.058738, 0.0, 12.50613], [2.530646, 1.5195, 3.420949], [5.960477, 1.5195, 7.991611], [9.392532, 1.5195, 12.558916], [5.102716, 0.0, 3.545211], [8.544419, 0.0, 8.154939], [11.903568, 0.0, 12.835137], [12.51479, 1.5195, 3.633171], [15.949044, 1.5195, 8.206513], [4.76494, 1.5195, 12.836913], [14.850922, 0.0, 3.598512], [3.551886, 0.0, 8.199317], [7.0602, 0.0, 12.825548], [7.539345, 1.5195, 3.622624], [11.004189, 1.5195, 8.171679], [14.267808, 1.5195, 12.714499], [4.948557, 0.0, -0.019779], [8.497155, 0.0, 4.595552], [11.9259, 0.0, 9.167361], [12.491436, 1.5195, -0.116883], [1.063308, 1.5195, 4.59953], [4.517891, 1.5195, 9.16973], [13.182731, 0.0, 4.566553], [16.615997, 0.0, 9.153051], [5.405571, 0.0, 13.781996], [5.788084, 1.5195, 4.575589], [9.243667, 1.5195, 9.144598], [12.541189, 1.5195, 13.857629], [14.743008, 0.0, 1.709494], [3.390378, 0.0, 6.333445], [6.850595, 0.0, 10.963563], [7.207602, 1.5195, 1.787005], [10.839529, 1.5195, 6.304856], [14.253843, 1.5195, 10.860439], [3.394479, 0.0, 2.818285], [6.851361, 0.0, 7.438196], [10.271336, 0.0, 12.024527], [10.859819, 1.5195, 2.846282], [14.276026, 1.5195, 7.430678], [3.168827, 1.5195, 11.943936], [13.504391, 0.0, 14.882576], [16.863667, 0.0, 19.644203], [5.56443, 0.0, 24.441814], [6.342526, 1.5195, 14.748506], [9.938294, 1.5195, 19.532653], [13.334076, 1.5195, 24.389155], [8.734498, 0.0, 14.759327], [12.255403, 0.0, 19.466694], [15.683747, 0.0, 24.2507], [16.116564, 1.5195, 15.003233], [4.660902, 1.5195, 19.830388], [8.105977, 1.5195, 24.646033], [3.979481, 0.0, 15.044458], [7.173322, 0.0, 19.892799], [10.582627, 0.0, 24.64549], [11.048249, 1.5195, 15.087347], [14.554185, 1.5195, 19.847966], [17.989629, 1.5195, 24.63948], [5.673197, 0.0, 17.244533], [9.063652, 0.0, 21.964414], [12.273741, 0.0, 26.835905], [12.942734, 1.5195, 17.274993], [16.385135, 1.5195, 22.076361], [19.837549, 1.5195, 26.87696], [15.360905, 0.0, 17.673063], [18.785832, 0.0, 22.457875], [7.573119, 0.0, 27.163878], [8.14614, 1.5195, 17.244638], [11.569211, 1.5195, 22.064207], [14.866747, 1.5195, 26.874014], [10.667659, 0.0, 17.419055], [14.104338, 0.0, 22.191852], [17.494927, 0.0, 26.950192], [17.672314, 1.5195, 17.488914], [6.328086, 1.5195, 22.344822], [9.920672, 1.5195, 27.161499], [15.383573, 0.0, 13.778038], [4.017951, 0.0, 18.569601], [7.470102, 0.0, 23.375458], [8.049787, 1.5195, 13.833974], [11.606811, 1.5195, 18.504643], [15.028355, 1.5195, 23.311293], [8.790942, 0.0, 18.504401], [12.243589, 0.0, 23.295738], [15.627424, 0.0, 28.069228], [15.95773, 1.5195, 18.622616], [19.380664, 1.5195, 23.425857], [2.305391, 1.5195, -0.044301], [10.310396, 0.0, 15.638191], [13.804588, 0.0, 20.382454], [17.228022, 0.0, 25.140256], [17.812952, 1.5195, 15.626746], [6.328774, 1.5195, 20.506966], [9.789913, 1.5195, 25.315883], [13.788363, 0.0, 16.738203], [17.21068, 0.0, 21.496218], [5.938389, 0.0, 26.282255], [6.465331, 1.5195, 16.586483], [9.917084, 1.5195, 21.37104], [13.171554, 1.5195, 26.254725]]}}, "run_times": ["r²SCAN relaxation of a strained layer in the DFT code (20 atoms): 46 s on 16 vCPUs (Intel Xeon).", "r²SCAN bands and permittivity of a strained layer in the DFT code (20 atoms): 166 s on 16 vCPUs (AMD EPYC).", "r²SCAN, HSE06, dielectric-dependent hybrid and spin–orbit levels of a strained layer in the DFT code (20 atoms): 38 s on 16 vCPUs (AMD EPYC).", "r²SCAN relaxation of a strained layer in the DFT code (20 atoms): 34 s on 16 vCPUs (AMD EPYC).", "r²SCAN bands and permittivity of a strained layer in the DFT code (20 atoms): 53 s on 16 vCPUs (AMD EPYC).", "r²SCAN, HSE06, dielectric-dependent hybrid and spin–orbit levels of a strained layer in the DFT code (20 atoms): 96 s on 16 vCPUs (AMD EPYC).", "r²SCAN relaxation of the superlattice (120 atoms): 55 s on 16 vCPUs (AMD EPYC)."]}